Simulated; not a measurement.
{"formula": "NiO2", "space_group": "P-3m1", "property": "point defect", "of": {"defect": "S on O's site"}, "method": {"name": "HSE06 supercell at one k-point, with the atoms held where r²SCAN+rVV10 left them after a search in PBEsol, and corrected for its size", "program": "VASP 6.6.1, with our DFT code for the band gap and the permittivities, and pydefect 0.10.1 for the correction", "known_error": "This sort of defect wasn't checked systematically, but donors' levels deeper than 0.1 eV were 0.3 eV from measured ones on average, and anion vacancies' 0.5 eV."}, "notes": ["Charges from +2 to −2 were calculated, in a supercell of 72 atoms whose images lie 9.6 Å apart. There, at one mean-value k-point, away from Γ, VASP relaxed eleven defect structures with PBEsol, and then, with r²SCAN+rVV10, the best at each charge that the defect held. A relaxation stops, often at its first step in the second functional, once it is predicted to gain under 4 meV more in the first or 8 meV in the second, and that gain is counted. One that runs out of steps may have up to 50 meV left. The size correction (after Kumagai and Oba) uses a static permittivity of 4.5 to 17.9 by axis.", "VASP then ran HSE06 on one of the defect's structures and on the perfect cell, with the atoms held. Those are the states that were stable in r²SCAN or might become so, and the hybrid hasn't tested any other charge. The valence-band top is the perfect cell's highest level, moved by r²SCAN's step from its k-point to the true top, and the gap of 2.5 eV is HSE06's by our DFT code.", "An electron that might trap itself beside it wasn't sought. Only the nearest neighbours are listed, so longer bonds may be left out. The host's Ni may turn high-spin beside a defect, which wasn't sought, so lower states may have been missed.", "In such a compound of Ni, HSE06's gap may be too wide as well as too narrow, and the levels' depths err with it.", "The remaining notes are on the crystal's structure and ground state.", "The gap in r²SCAN+rVV10 is typically 20 to 30% too narrow, by our tests."], "values": {"host_band_gap_eV": 2.48, "stable_charges": [0], "transition_levels": []}, "structure": {"cell": {"a": 2.772, "c": 4.335}, "sites": [["Ni", "1a", 0, 0, 0], ["O", "2d", "1/3", "2/3", 0.2168]], "relaxed_in": "r²SCAN+rVV10", "starting_structure": "a calculated one from the Materials Project"}, "ground_state": {"method": "r²SCAN+rVV10", "program": "our DFT code", "energy_above_hull_meV_per_atom": 19, "magnetic_order": "none"}, "notes_on_the_results": {"notes": ["The defect is neutral at every Fermi level, with no level found in the gap. No positive state was found to be stable in the gap. No negative state was found to be stable in the gap.", "Counting from the valence-band top, the study from r²SCAN+rVV10's energies, in the same gap, has no level in the gap.", "At a charge of 0, it has 3 Ni at 2.15 Å and 2 O at 2.61 Å, where O had 3 Ni at 1.86 Å, and lies 0.4 Å off the site."]}, "run_times": {"this_property": ["Our DFT code, r²SCAN single point, 2 runs (3 atoms): 4 s (384 k-points) and 4 s (1,521 k-points) on 4 vCPUs (AMD EPYC).", "Our DFT code, r²SCAN single point with band energies, 3 runs (3 atoms): from 4 s (384 k-points, bands at 256 k-points) to 4 s (756 k-points, bands at 4 k-points) on 4 vCPUs (AMD EPYC), summing to 12 s.", "Our DFT code, HSE06 single point with band energies (3 atoms, 600 k-points, bands at 5 k-points): 29 s on 16 vCPUs (AMD EPYC).", "Our DFT code, r²SCAN DFPT Γ-point phonons, permittivity and Born charges with their ground state (3 atoms, 847 k-points, further k-points of its own for the field's response): 17 s on 4 vCPUs (AMD EPYC).", "pydefect, finite-size charge corrections, 10 runs: 2 to 3 s each on 4 vCPUs (AMD EPYC), summing to 21 s.", "Its runs, timed or not, include those on the perfect crystal, and the semilocal search for the defect's structures."]}}